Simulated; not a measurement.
{"formula": "Ta5W4Fe", "space_group": "P4/mmm", "property": "plasma frequency and Fermi velocity", "method": {"name": "r²SCAN", "program": "The DFT code and BoltzTraP2 26.3.1", "known_error": "In our tests on 28 metals, its plasma frequencies missed the measured ones by 13% in the median and were mostly too high, most of all in the magnets Fe and FeSn, at 1.7 and 2.6 times the measured."}, "notes": ["BoltzTraP2 interpolated the bands from 3024 irreducible k-points. The sums over the Fermi surface are at 300 K, without spin–orbit coupling. The plasma frequency is Drude's, unscreened. All electrons are taken to have one mean free path λ, which isn't calculated. Correlations that make electrons heavier are left out.", "These are the figures of the magnetic order that is given, and can change much with that order.", "The remaining notes are on the crystal's structure and ground state.", "r²SCAN puts the magnetic metals Cr, Fe and Co too low in energy beside many of their compounds, so one that has been made can seem unstable, most of all where that element is among its competing phases.", "r²SCAN can give a metal moments that are too large, or that the real one lacks, and can choose the wrong order."], "caution": "The crystal's structure or ground state is in some doubt; see the notes after the results.", "values": {"plasma_frequency_eV": 5.65, "rms_fermi_velocity_1e5_m_per_s": 5.93, "resistivity_times_mean_free_path_1e-16_ohm_m2": 10.2, "lowest_plasma_frequency_eV": 4.04, "highest_plasma_frequency_eV": 6.3, "resistivity_times_mean_free_path_along_best_axis_1e-16_ohm_m2": 8.17, "resistivity_times_mean_free_path_along_worst_axis_1e-16_ohm_m2": 20.4}, "structure": {"cell": {"a": 3.207, "c": 15.907}, "sites": [["Ta", "1a", 0, 0, 0], ["Ta", "2g", 0, 0, 0.2041], ["Ta", "2g", 0, 0, 0.4059], ["W", "2h", 0.5, 0.5, 0.1016], ["W", "2h", 0.5, 0.5, 0.3056], ["Fe", "1d", 0.5, 0.5, 0.5]], "relaxed_in": "r²SCAN", "starting_structure": "a calculated one from the Alexandria database"}, "ground_state": {"method": "r²SCAN", "program": "dft", "energy_above_hull_meV_per_atom": 23, "magnetic_order": "antiferromagnetic", "kind_of_order_is_decided_in_this_method": false}, "notes_on_the_results": {"notes": ["The plasma frequency is 6.30 eV in the ab plane and 4.04 along c, with a root mean square of 5.65. On their own k-mesh, these sums have 0.57 states per eV and atom at the Fermi level.", "The resistivity times λ is 8.17 × 10⁻¹⁶ Ω m² in the ab plane and 20.4 along c, with a harmonic mean of 10.2.", "The remaining notes are on the crystal's structure and ground state.", "The magnetic order is undecided, since the lowest states are too close to rank with confidence."]}, "run_times": {"this_property": ["r²SCAN single point with band energies, 23 runs (20 atoms, 256 k-points, spin-polarised): from 38 s (bands at 36 k-points) to 2.4 min (bands at 320 k-points) on 16 vCPUs (AMD EPYC), summing to 35 min.", "BoltzTraP2, band interpolation and Boltzmann transport, 6 runs (20 atoms, 50 bands): from 9 s (36 irreducible k-points) to 1.7 min (3,024 irreducible k-points) on 4 vCPUs (Intel Xeon), summing to 2.9 min.", "Together these used 9.6 vCPU-hours."]}}